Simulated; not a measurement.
{"formula": "K3PrBi2Se6", "space_group": "C2/m", "property": "band gap", "method": {"name": "HSE06, without phonons or spin–orbit coupling, but for the values that name the coupling", "program": "Our DFT code (and our DFT code for the ground state's spin–orbit coupling)", "known_error": "In our tests on 56 compounds of Tl, Pb or Bi, HSE06 without spin–orbit coupling missed the measured gap by 0.5 eV on average, and was usually too wide."}, "notes": ["Real 4f levels can lie within the gap, and absorb light below it.", "In our tests on 16 gaps under 4 eV, HSE06 with the coupling was 0.2 eV narrower than measured on average, and it can be 1 eV narrower in an ionic crystal.", "Coordinates of k are in the reciprocal axes of the conventional cell.", "The remaining notes are on the crystal's structure and ground state.", "Pr is calculated as trivalent, with its 4f electrons held in the core, so their moment and levels are left out. Its PAW file is pslibrary's, regenerated with an added f projector that was set by agreement with VASP."], "values": {"band_gap_eV": 2.63, "gap_type": "indirect", "valence_top_at": "zone-boundary point k = (0, 1, 0)", "conduction_bottom_at": "zone-boundary point k = (0, 0, 0.5)", "least_direct_gap_eV": 2.7, "least_direct_gap_at": "zone-boundary point k = (0, 0, 0.5)", "band_gap_with_spin_orbit_eV": 2.02, "least_direct_gap_with_spin_orbit_eV": 2.1}, "structure": {"cell": {"a": 7.435, "b": 12.881, "c": 7.991, "beta": 108.07}, "sites": [["K", "2a", 0, 0, 0], ["K", "4g", 0, 0.3329, 0], ["Pr", "2d", 0, 0.5, 0.5], ["Bi", "4h", 0, 0.1667, 0.5], ["Se", "4i", 0.235, 0, 0.7159], ["Se", "8j", 0.2403, 0.3315, 0.7156]], "relaxed_in": "r²SCAN+rVV10", "starting_structure": "a calculated one from the Alexandria database"}, "ground_state": {"method": "r²SCAN+rVV10", "program": "Our DFT code, and our DFT code for spin–orbit coupling", "energy_above_hull_meV_per_atom": 1, "band_gap_eV": 2.34, "band_gap_with_spin_orbit_eV": 1.72, "magnetic_order_without_4f_moments": "none"}, "notes_on_the_results": {"notes": ["The gap with spin–orbit coupling is HSE06's, less the 0.61 eV that the coupling takes from the gap in r²SCAN+rVV10 on this structure. That is only an estimate. The least direct gap with it is estimated in the same way. HSE06 itself wasn't run with the coupling, which the build that ran it can't add with 4f electrons in the core.", "The remaining notes are on the crystal's structure and ground state.", "The earlier builds can't add it with PAW files that hold 4f electrons in the core. The two runs' gaps are 1.73 eV with the coupling and 2.34 eV without it, and the gap that is given adds that change to the ground state's own."]}, "run_times": {"this_property": ["Our DFT code, HSE06 single point with band energies (12 atoms, 3×3×3 k-mesh, bands at 6 k-points): 3.5 min on 16 vCPUs (Intel Xeon)."]}}